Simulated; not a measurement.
{"material": "amorphous Al₀.₈Ta₀.₂O₁.₇ on 4H-SiC", "family": "amorphous insulators on GaN and silicon carbide", "design": {"channel": "4H-SiC", "host": "Al", "guest": "Ta", "share": 0.2, "nitrogen": 0}, "what": "one cell of amorphous Al₀.₈Ta₀.₂O₁.₇", "formula": "Al35Ta9O75", "method": "Quenched from the melt with the learned potential PET-MAD, which also gave the vibrations, and relaxed with its cell in r²SCAN (our DFT code). The gap with vibrations is from one snapshot, so its difference from the gap at rest is noisy. A gap is at Γ. It passes over one filled level for every 20 anions, and up to as many empty ones that are spread over fewer than ten atoms. The number of empty levels that are passed over is 3 in r²SCAN, 2 in HSE06, and in dielectric-dependent PBE0 2 at rest and 2 in the snapshot. So those four gaps may not all end on the same level. With 2 empty levels passed over in each, and the same filled ones, the gaps would be 4.55, 5.71, 7.51 and 7.13 eV. Our DFT code is version 0.2.0, and VASP is version 6.6.1, in our patched build r10. PET-MAD gives forces in two ways, as the gradient of its energy and by a quicker direct prediction, which needn't agree with it. This cell was quenched with the gradient, and the glasses in the method's own check against measurements with the direct forces. The optical permittivity is from r²SCAN in VASP.", "check_against_measurements": {"summary": "Barriers for holes were compared with 18 photoemission values from three groups, mostly of simple oxides on GaN. A change of insulator within one group's values was 0.63 eV off, against 1.03 eV for predicting no change, but among the metal oxides alone it was hardly better than predicting no change. Barriers for electrons failed the same check (1.6 eV off, no better than no change), and oxynitrides, the interface's own dipole and the other properties are unchecked.", "properties": {"barrier for holes": {"bar": "missed, with an error in a change of 0.63 eV, where 0.5 was allowed and predicting no change gives 1.03", "least_change_taken_as_resolved": "0.65 eV"}}, "failed": {"barrier for electrons": "an error in a change of 1.63 eV, against a bar of 0.50 and 1.60 for predicting no change"}}, "known_limit": "Against 12 measured cases on GaN and SiC, ten of this method's conduction edges were within about 0.8 eV, as often high as low. MgO's was about 3 eV too low, and that of an oxide of Al and Ti 1.5 eV too high. So a change in the barrier for electrons between insulators was no better than predicting none.", "caveats": ["By our own rule, a cell is partly crystallised if its cations' strongest Bragg peak is over half a perfect crystal's. Glassy ones have 0.15 to 0.4 of it, and some lie between.", "The hybrid's gaps of these glasses can miss those of real films by about 2 eV either way. Silica's is 9.9 eV against a measured 8.9 (Afanas'ev and Stesmans, 2000), and MgO's barriers on GaN are 2.3 eV for holes and 0.1 for electrons, against a measured 1.2 and 2.8 (Supardan and colleagues, 2019)."], "quench_ps": 13.8, "partly_crystallised": false, "density_g_cm3": 4.046, "optical_permittivity_zz": 2.835, "gap_ev": {"r2scan": 4.622, "hse06": 5.71, "dielectric_dependent_pbe0": 7.51, "dielectric_dependent_pbe0_with_vibrations": 7.134}, "cations": {"Al": {"anions_around": 4.371, "median_bond_angstrom": 1.793}, "Ta": {"anions_around": 5.222, "median_bond_angstrom": 1.92}}, "largest_force_left_ev_angstrom": 0.058, "structure_from_learned_potential": {"lattice_angstrom": [[11.58, 0.0, 0.0], [0.0, 11.58, 0.0], [0.0, 0.0, 11.58]], "sites_fractional": [["Al", 0.7811, 0.3505, 0.8848], ["O", 0.9726, 0.2189, 0.58], ["Al", 0.0672, 0.486, 0.5537], ["O", 0.3863, 0.6187, 0.7105], ["O", 0.6427, 0.6637, 0.6859], ["O", 0.4567, 0.2123, 0.9004], ["O", 0.0536, 0.4165, 0.1122], ["Al", 0.5072, 0.704, 0.738], ["O", 0.2769, 0.3351, 0.0491], ["Al", 0.8263, 0.1275, 0.8106], ["O", 0.7132, 0.1987, 0.8933], ["O", 0.6735, 0.4473, 0.8234], ["O", 0.5443, 0.0651, 0.054], ["O", 0.0381, 0.7146, 0.2939], ["Ta", 0.9295, 0.0373, 0.0631], ["O", 0.8901, 0.0156, 0.8895], ["O", 0.8791, 0.7348, 0.8338], ["O", 0.079, 0.3307, 0.8795], ["O", 0.1811, 0.0113, 0.591], ["O", 0.6249, 0.9749, 0.5683], ["O", 0.3518, 0.9531, 0.9536], ["O", 0.8929, 0.4669, 0.9028], ["O", 0.8062, 0.3491, 0.0423], ["O", 0.2309, 0.9888, 0.2896], ["O", 0.5407, 0.0305, 0.8243], ["Al", 0.1994, 0.1114, 0.7112], ["Ta", 0.6656, 0.3718, 0.4253], ["O", 0.7069, 0.748, 0.1638], ["Al", 0.9498, 0.9781, 0.3723], ["Al", 0.3862, 0.0774, 0.8522], ["Ta", 0.1253, 0.2299, 0.4898], ["O", 0.3223, 0.4149, 0.3041], ["Al", 0.1058, 0.175, 0.922], ["O", 0.021, 0.4179, 0.6817], ["O", 0.2826, 0.6549, 0.9309], ["O", 0.9728, 0.1983, 0.0177], ["Al", 0.7009, 0.523, 0.6877], ["Al", 0.1414, 0.4596, 0.7718], ["O", 0.1876, 0.5355, 0.6303], ["O", 0.4498, 0.4417, 0.9346], ["O", 0.9109, 0.8665, 0.0286], ["Al", 0.3422, 0.8995, 0.3154], ["Al", 0.5847, 0.137, 0.9247], ["O", 0.0282, 0.8714, 0.46], ["Al", 0.7283, 0.781, 0.3137], ["O", 0.5118, 0.5904, 0.2704], ["O", 0.7914, 0.0856, 0.6718], ["O", 0.0689, 0.6618, 0.0541], ["Al", 0.7613, 0.8633, 0.0709], ["O", 0.3391, 0.0366, 0.7148], ["Al", 0.7827, 0.9433, 0.5972], ["O", 0.9971, 0.0231, 0.2174], ["O", 0.2286, 0.5614, 0.202], ["O", 0.0944, 0.3814, 0.4457], ["Al", 0.2827, 0.647, 0.6048], ["Al", 0.5847, 0.9392, 0.7117], ["Al", 0.3687, 0.5581, 0.8589], ["Al", 0.9576, 0.871, 0.8518], ["Al", 0.1987, 0.9203, 0.9875], ["Al", 0.3792, 0.2837, 0.3606], ["O", 0.6011, 0.8263, 0.3685], ["O", 0.1758, 0.2497, 0.6472], ["Al", 0.3483, 0.3226, 0.9116], ["Al", 0.0138, 0.2696, 0.7242], ["Al", 0.1406, 0.6869, 0.9212], ["O", 0.4656, 0.8439, 0.691], ["O", 0.0762, 0.5901, 0.8256], ["O", 0.3057, 0.7457, 0.2945], ["O", 0.8298, 0.7944, 0.561], ["O", 0.722, 0.8758, 0.7335], ["O", 0.2804, 0.4295, 0.8204], ["O", 0.9879, 0.8914, 0.7026], ["O", 0.2142, 0.8384, 0.111], ["O", 0.7557, 0.25, 0.4663], ["O", 0.1112, 0.836, 0.8932], ["O", 0.3522, 0.6039, 0.4738], ["O", 0.6214, 0.2622, 0.1675], ["O", 0.1576, 0.2361, 0.2326], ["O", 0.8387, 0.5812, 0.6934], ["Al", 0.5876, 0.6483, 0.149], ["O", 0.7791, 0.0155, 0.1166], ["Ta", 0.4801, 0.8895, 0.0526], ["Ta", 0.5408, 0.1302, 0.2083], ["Ta", 0.196, 0.3801, 0.1738], ["O", 0.2559, 0.1715, 0.8671], ["O", 0.1138, 0.042, 0.0097], ["Ta", 0.3604, 0.5881, 0.3182], ["Ta", 0.9271, 0.7283, 0.4286], ["O", 0.8475, 0.0238, 0.4764], ["O", 0.6349, 0.5196, 0.0735], ["O", 0.4017, 0.9279, 0.4607], ["O", 0.8734, 0.2709, 0.7888], ["O", 0.7953, 0.6572, 0.3719], ["O", 0.6291, 0.8723, 0.9932], ["O", 0.4505, 0.9436, 0.2056], ["O", 0.0598, 0.127, 0.7822], ["O", 0.7232, 0.4315, 0.2873], ["Al", 0.9245, 0.5861, 0.8186], ["Al", 0.7034, 0.3904, 0.1431], ["O", 0.515, 0.3223, 0.4126], ["O", 0.8564, 0.8627, 0.3214], ["Ta", 0.1483, 0.7085, 0.1814], ["O", 0.6674, 0.457, 0.5594], ["Al", 0.5801, 0.512, 0.9292], ["O", 0.2321, 0.7957, 0.6055], ["Al", 0.9674, 0.3636, 0.9983], ["Al", 0.5572, 0.949, 0.4368], ["Al", 0.842, 0.1571, 0.5459], ["Al", 0.0932, 0.8877, 0.5978], ["O", 0.4011, 0.1946, 0.2397], ["O", 0.4748, 0.7357, 0.0931], ["O", 0.9999, 0.6085, 0.5039], ["O", 0.5896, 0.0704, 0.3473], ["Al", 0.3307, 0.9223, 0.6051], ["O", 0.5195, 0.6396, 0.8768], ["O", 0.0513, 0.1098, 0.3986], ["Al", 0.131, 0.0899, 0.2657], ["Al", 0.7859, 0.7366, 0.7015], ["O", 0.2795, 0.214, 0.4448]]}, "structure_after_r2scan": {"lattice_angstrom": [[11.728, 0.117, 0.169], [0.117, 11.204, 0.084], [0.169, 0.084, 11.787]], "sites_fractional": [["Al", 0.7796, 0.3515, 0.8912], ["O", 0.969, 0.2302, 0.5845], ["Al", 0.077, 0.485, 0.5629], ["O", 0.3874, 0.6247, 0.7094], ["O", 0.6463, 0.6641, 0.684], ["O", 0.442, 0.2111, 0.8856], ["O", 0.057, 0.4122, 0.1064], ["Al", 0.5109, 0.7043, 0.7298], ["O", 0.2842, 0.3331, 0.0505], ["Al", 0.8271, 0.1223, 0.8131], ["O", 0.7062, 0.1946, 0.8925], ["O", 0.6731, 0.452, 0.8286], ["O", 0.5307, 0.0675, 0.0444], ["O", 0.0439, 0.7176, 0.2961], ["Ta", 0.923, 0.0287, 0.0678], ["O", 0.8875, 0.0008, 0.8914], ["O", 0.8897, 0.731, 0.8186], ["O", 0.0822, 0.329, 0.8796], ["O", 0.1562, 0.0446, 0.5815], ["O", 0.6273, 0.9846, 0.5617], ["O", 0.3525, 0.9443, 0.9439], ["O", 0.8922, 0.4673, 0.9027], ["O", 0.8033, 0.3503, 0.0448], ["O", 0.2257, 0.9856, 0.2957], ["O", 0.5336, 0.0294, 0.8139], ["Al", 0.1885, 0.1106, 0.7152], ["Ta", 0.6578, 0.3758, 0.427], ["O", 0.7023, 0.747, 0.1784], ["Al", 0.9444, 0.9846, 0.3711], ["Al", 0.378, 0.069, 0.8376], ["Ta", 0.1279, 0.2168, 0.4995], ["O", 0.3206, 0.4089, 0.3037], ["Al", 0.0951, 0.1668, 0.9197], ["O", 0.0166, 0.4335, 0.6954], ["O", 0.2811, 0.665, 0.9321], ["O", 0.9623, 0.1962, 0.0099], ["Al", 0.7013, 0.5173, 0.687], ["Al", 0.1499, 0.4499, 0.7774], ["O", 0.1954, 0.5293, 0.6387], ["O", 0.4557, 0.4546, 0.9403], ["O", 0.9023, 0.8601, 0.0546], ["Al", 0.3438, 0.9014, 0.3148], ["Al", 0.5734, 0.1371, 0.914], ["O", 0.0314, 0.8789, 0.4533], ["Al", 0.7358, 0.7701, 0.3239], ["O", 0.5105, 0.584, 0.2785], ["O", 0.7925, 0.0882, 0.674], ["O", 0.0744, 0.6644, 0.0628], ["Al", 0.7524, 0.8651, 0.0839], ["O", 0.3305, 0.03, 0.6993], ["Al", 0.7822, 0.9475, 0.5927], ["O", 0.9904, 0.0276, 0.2201], ["O", 0.2325, 0.5617, 0.2016], ["O", 0.1018, 0.3789, 0.4582], ["Al", 0.2846, 0.6452, 0.6051], ["Al", 0.5885, 0.9445, 0.7024], ["Al", 0.371, 0.5702, 0.8595], ["Al", 0.9664, 0.869, 0.8315], ["Al", 0.1989, 0.9211, 0.9805], ["Al", 0.3804, 0.2769, 0.3643], ["O", 0.61, 0.81, 0.3875], ["O", 0.1665, 0.2605, 0.6595], ["Al", 0.3609, 0.3383, 0.9209], ["Al", 0.0081, 0.2741, 0.7264], ["Al", 0.1376, 0.6837, 0.9266], ["O", 0.4739, 0.8466, 0.6763], ["O", 0.0826, 0.5846, 0.8334], ["O", 0.3062, 0.7458, 0.2939], ["O", 0.8356, 0.7963, 0.5619], ["O", 0.7212, 0.8771, 0.7274], ["O", 0.2885, 0.4344, 0.8275], ["O", 0.0037, 0.8919, 0.691], ["O", 0.2218, 0.8448, 0.1067], ["O", 0.754, 0.2551, 0.4674], ["O", 0.1071, 0.8374, 0.8935], ["O", 0.3482, 0.5998, 0.4741], ["O", 0.614, 0.2659, 0.1595], ["O", 0.1633, 0.2334, 0.2303], ["O", 0.8373, 0.5738, 0.6879], ["Al", 0.5857, 0.648, 0.1607], ["O", 0.7683, 0.0239, 0.1189], ["Ta", 0.4743, 0.8849, 0.0496], ["Ta", 0.5447, 0.1242, 0.1998], ["Ta", 0.1964, 0.381, 0.1705], ["O", 0.2391, 0.1365, 0.8603], ["O", 0.1039, 0.0373, 0.0154], ["Ta", 0.3585, 0.5818, 0.321], ["Ta", 0.9368, 0.729, 0.432], ["O", 0.8478, 0.0324, 0.4783], ["O", 0.6345, 0.5266, 0.0733], ["O", 0.4095, 0.9308, 0.4533], ["O", 0.8687, 0.2723, 0.7917], ["O", 0.8131, 0.6468, 0.3791], ["O", 0.6274, 0.8681, 0.0017], ["O", 0.4501, 0.9393, 0.202], ["O", 0.0453, 0.1245, 0.7837], ["O", 0.7133, 0.4335, 0.2859], ["Al", 0.9367, 0.5704, 0.7992], ["Al", 0.6998, 0.3929, 0.1439], ["O", 0.5124, 0.3179, 0.4161], ["O", 0.8545, 0.8638, 0.3294], ["Ta", 0.1536, 0.7152, 0.1826], ["O", 0.6565, 0.4588, 0.5618], ["Al", 0.5831, 0.5279, 0.9318], ["O", 0.2402, 0.8057, 0.595], ["Al", 0.9655, 0.3646, 0.9982], ["Al", 0.5656, 0.9465, 0.4332], ["Al", 0.8431, 0.1669, 0.5503], ["Al", 0.1008, 0.9, 0.5819], ["O", 0.4073, 0.1849, 0.2475], ["O", 0.4726, 0.7271, 0.0966], ["O", 0.02, 0.618, 0.5139], ["O", 0.6009, 0.059, 0.3322], ["Al", 0.3537, 0.9136, 0.5989], ["O", 0.5164, 0.6548, 0.8718], ["O", 0.0455, 0.1183, 0.3954], ["Al", 0.1245, 0.0884, 0.2656], ["Al", 0.7896, 0.7334, 0.6991], ["O", 0.2813, 0.2097, 0.4521]]}, "run_times": ["r²SCAN and HSE06 on the channel's crystal in our DFT code (8 atoms): 8 s on 16 vCPUs (Intel Xeon).", "melt and quench of the insulator on the channel with PET-MAD, 10 runs (288 atoms): 744 to 1,725 s each on 16 vCPUs (AMD EPYC, Intel Xeon).", "r²SCAN relaxation of the stack in our DFT code, 10 runs (384 atoms): 143 to 605 s each on 16 vCPUs (AMD EPYC, Intel Xeon).", "melt, quench and vibrations of the glass with PET-MAD, on its energy's gradient, 6 runs (119 atoms): 4,141 to 4,448 s each on 4 vCPUs (AMD EPYC).", "r²SCAN relaxation of the glass in our DFT code, 6 runs (119 atoms): 109 to 292 s each on 16 vCPUs (AMD EPYC).", "levels of the glass in our DFT code, once with HSE06 and twice with dielectric-dependent PBE0, 6 runs (119 atoms): 168 to 453 s each on 16 vCPUs (AMD EPYC, Intel Xeon)."]}